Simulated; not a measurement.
{"subject": "A step of wet etching: the Si–Cl bond of SiH₂(SiH₃)–Cl, attacked in water by H₃O⁺ (hydrolysis), with 3 further water molecules", "context": "The cluster is a free molecule that stands for one site of silicon after a halogen's etch, with no lattice to hold it. The etchant is met in acid baths. Clusters and etchants are crossed systematically, so this needn't be a workable etch, and one step's rate isn't a film's etch rate.", "cluster_smiles": "[SiH3][SiH2:1][Cl:2]", "etchant_smiles": "[OH3+:3]", "numbered_atoms": "1 is the centre, 2 leaves it, and 3 or an atom like it attacks. Protons on N, O, S and halogens are free to move, so the names are of the starting forms.", "total_charge": 1, "method": {"search": "A learned potential (OrbMol-v2), with a correction for the solvent that we fitted to DFT, searched at random for the complexes, intermediates and saddles, with protons passing directly or by way of the other molecules. It kept only paths on which the named etchant breaks the named bond, though a water may bind the centre too, and which leave the cluster's other bonds whole. So an attack by another of the molecules, on another bond or on a capping group may be faster. Most of that search ran on a quicker network that we taught to copy the potential, which then refined the lowest. All structures are closed shells, so no path by way of radicals, or of the solid's own electrons and holes, was searched.", "structures_and_vibrations": "B3LYP-D4 in PySCF, in a C-PCM continuum of water with SMD's radii (but at least 2 Å for metals), then converged the lowest candidates, followed each saddle downhill to both its ends by relaxations in short steps, and gave the vibrations, by differences of its forces. Its basis is def2-SVP on H to F, and def2-TZVP on heavier atoms without the main groups' f functions, with diffuse functions on N, chalcogens and halogens. Every structure, vibration and energy here is from DFT or beyond. ", "energies": "Final energies are single points by PySCF, in the def2-TZVPD basis with density fitting, in SMD's continuum of water at 25 °C, with SMD18's radii for Br and I and at least 2 Å for each metal. Elements past Kr have def2's scalar-relativistic core potentials, and there is no other relativity, no spin–orbit coupling and no counterpoise correction. The second continuum is C-PCM, with 1.2 times the van der Waals radii (1.32 Å for H, and at least 2.4 Å for metals) and no surface tensions. The values in a vacuum are on the same structures. There most ions with two or more negative charges don't bind their last electrons, which only the basis holds in. CCSD(T) is a composite estimate of its basis limit in a vacuum, with ωB97M-V's solvation energy added: Hartree–Fock in quadruple zeta, MP2's correlation extrapolated from triple and quadruple zeta (both by PySCF), and Psi4's DLPNO-CCSD(T) less its local MP2 in triple zeta, with its normal cut-offs, but for a tight one on pairs and looser ones on triples. The bases are jun-cc-pV(n+d)Z for H, B to F and Al to Cl, cc-pwCVnZ for the d block, and aug-cc-pwCVnZ less its highest diffuse shell for the heavier p block, with core potentials from Cu on. The d block's outer cores and the heavier p block's d shells are correlated, and other cores are frozen. On 14 small reactions of ours, the local approximation was 0.014 eV (0.6% of their mean size) from canonical CCSD(T) on average, and at most 0.04 eV (3%), and bound every complex a little too weakly.", "charges_and_bond_orders": "Charges, Wiberg's bond orders (both in intrinsic atomic orbitals) and frontier levels are ωB97M-V's in SMD. Atoms are numbered by their lines in that point's own structure, and angles are in degrees.", "free_energies": "A free energy adds to each method's energy the zero-point and thermal terms of a rigid rotor and harmonic oscillator, with Grimme's free-rotor entropy for soft modes, at 1 mol/L. Each state is the lowest arrangement that was found for it, with no symmetry number or entropy of conformers, so values are for one bond. Changes of conformer and of hydrogen bonds, the moves of protons away from an intermediate's centre or within the reactants' and products' complexes, and a metal's uptake of water are all taken to be fast.", "barriers_and_rates": "The barrier is the largest rise in free energy along the path, from the separate reactants, their complex, or any intermediate that is reached before that rise's top. B3LYP-D4, with estimated thermal terms, judges which minima off the path are so reached. But where such a minimum seemed deep enough to raise the barrier, and its way in lay within about 30 kJ/mol of that top, ωB97M-V at 25 °C settles it for all methods. Every method's barrier is along the path that is lowest by ωB97M-V, which needn't be its own lowest. Rates are Eyring's, with no tunnelling or recrossing. The continuum is that of pure water at 25 °C at every temperature, which is a rough stand-in for a hot or concentrated bath, and its own entropy is counted in the energy. Bringing molecules together costs a gas's entropy here, so a barrier from the separate reactants probably grows too fast with temperature, by roughly 15 kJ/mol in 100 K, and these rates give no reliable activation energy."}, "known_errors": "These calculations missed their check against measurements, in every method. On 31 measured rates of molecules in water, ωB97M-V's barriers are 13 kJ/mol (17%) off on average, which is over a hundredfold in rate. It orders 49 of 53 clearly different pairs of molecules' rates rightly, but its differences are about as far off as the measured ones are large. Against 19 etch rates of Si, Ge and their compounds, each taken as one site's barrier, it's 27 kJ/mol (30%) off, and orders only 16 of 21 clear pairs rightly, so it doesn't predict selectivities. Its 22 activation energies are 30 kJ/mol (51%) too low on average. No molecule tested an oxidation, fluoride's attack on Si, or any bond of Si or Ge but Si–O, and nothing tested HfO₂, ZrO₂, a low-k film or any III–V compound but AlN. H₃O⁺ has to stay beside the bond, and one of its own few waters attacks, so its barrier is probably higher than in a bath. Water's own path also runs in such a bath, so a barrier above water's doesn't mean that this etchant slows the step. In our own tests, three new searches in place of the one, with an earlier and less thorough way of following them up, moved 102 barriers by 4 kJ/mol (6%) on average, 13 of them by over 10, and by at most 26. Converging and vibrating the structures again in a triple-zeta basis on every atom moved 21 smaller cases' barriers by 1.2 kJ/mol (1.4%) on average, and by at most 4. The forces leave out the grid's response. Adding it, on a finer grid, moved 34 structures' free energies by 0.3 kJ/mol on average (0.4% of a typical barrier), and by at most 3.", "separate_reactants": {"about": "The zero of every level is the cluster alone at 1 mol/L, and the etchant together with its waters at 1 mol/L, each in the continuum.", "cluster": {"centre": "Si2", "centre's_charge": 0.62, "centre's_neighbours": [{"atoms": "Si2–Cl3", "group": "Cl, which leaves", "length_ang": 2.106, "bond_order": 0.85, "charge": -0.38, "hydrogen_bonds_accepted": 0}, {"atoms": "Si2–Si1", "group": "SiH₃", "length_ang": 2.346, "bond_order": 0.98, "charge": 0.4, "angle_from_the_leaving_atom": 108}, {"atoms": "Si2–H7", "group": "H", "length_ang": 1.482, "bond_order": 0.93, "charge": -0.13, "angle_from_the_leaving_atom": 106}, {"atoms": "Si2–H8", "group": "H", "length_ang": 1.482, "bond_order": 0.93, "charge": -0.13, "angle_from_the_leaving_atom": 106}], "highest_filled_eV": -10.136, "lowest_empty_eV": 0.819}, "etchant_with_its_waters": {"molecules": "H₃O⁺ + 3 H₂O", "highest_filled_eV": -12.24, "imaginary_modes_counted_as_real_per_cm": ["30i"]}}, "mechanism": "associative: the centre takes a new group, and the bond breaks afterwards", "lowest_path_found": [{"point": "the reactants' complex", "molecules": "Si₂H₅Cl + H₃O⁺ + 3 H₂O", "energy_without_thermal_terms_by_ωB97M-V_kJ_per_mol": -21.6, "centre": "Si2", "centre's_charge": 0.62, "centre's_neighbours": [{"atoms": "Si2–Cl3", "group": "Cl, which leaves", "length_ang": 2.135, "bond_order": 0.79, "charge": -0.41, "hydrogen_bonds_accepted": 0}, {"atoms": "Si2–Si1", "group": "SiH₃", "length_ang": 2.346, "bond_order": 0.98, "charge": 0.39, "angle_from_the_leaving_atom": 103}, {"atoms": "Si2–H11", "group": "H", "length_ang": 1.475, "bond_order": 0.93, "charge": -0.13, "angle_from_the_leaving_atom": 104}, {"atoms": "Si2–H12", "group": "H", "length_ang": 1.478, "bond_order": 0.93, "charge": -0.13, "angle_from_the_leaving_atom": 104}]}, {"point": "held point 1", "what": "No lower saddle was found for this part, in which Si2–O7 forms. In its place this is the structure relaxed with Si2–O7 held apart, from which DFT falls to the bonded side when it's let go.", "force_left_on_that_bond_eV_per_ang": 0.05, "free_energy_at_25_C_kJ_per_mol": {"ωB97M-V": 53.6, "PBE0-D3(BJ)": 52.3, "r²SCAN-D4": 54.4, "LC-ωPBE-D3(BJ)": 52.1, "CCSD(T)": 57.2, "ωB97M-V in C-PCM": 68.5}, "energy_without_thermal_terms_by_ωB97M-V_kJ_per_mol": -2.3, "centre": "Si2", "centre's_charge": 0.61, "centre's_neighbours": [{"atoms": "Si2–Cl3", "group": "Cl, which leaves", "length_ang": 2.116, "bond_order": 0.83, "charge": -0.39, "hydrogen_bonds_accepted": 0}, {"atoms": "Si2–Si1", "group": "SiH₃", "length_ang": 2.347, "bond_order": 0.98, "charge": 0.39, "angle_from_the_leaving_atom": 106}, {"atoms": "Si2–O7", "group": "OH₂", "length_ang": 3.368, "bond_order": 0, "charge": -0.82, "hydrogen_bonds_accepted": 0, "angle_from_the_leaving_atom": 172}, {"atoms": "Si2–H11", "group": "H", "length_ang": 1.477, "bond_order": 0.93, "charge": -0.14, "angle_from_the_leaving_atom": 105}, {"atoms": "Si2–H12", "group": "H", "length_ang": 1.48, "bond_order": 0.93, "charge": -0.13, "angle_from_the_leaving_atom": 106}], "other_imaginary_modes_counted_as_real_per_cm": ["14i"]}, {"point": "intermediate 1", "what": "an adduct", "molecules": "Si₂H₇OCl + H₃O⁺ + 2 H₂O", "free_energy_at_25_C_kJ_per_mol": {"ωB97M-V": 50.8, "PBE0-D3(BJ)": 52.6, "r²SCAN-D4": 53.1, "LC-ωPBE-D3(BJ)": 54.6, "CCSD(T)": 58.2, "ωB97M-V in C-PCM": 63.7}, "energy_without_thermal_terms_by_ωB97M-V_kJ_per_mol": -15.7, "centre": "Si2", "centre's_charge": 0.64, "centre's_neighbours": [{"atoms": "Si2–Cl3", "group": "Cl, which leaves", "length_ang": 2.214, "bond_order": 0.67, "charge": -0.5, "hydrogen_bonds_accepted": 0}, {"atoms": "Si2–Si1", "group": "SiH₃", "length_ang": 2.346, "bond_order": 0.98, "charge": 0.38, "angle_from_the_leaving_atom": 101}, {"atoms": "Si2–O7", "group": "OH₂", "length_ang": 2.288, "bond_order": 0.21, "charge": -0.74, "hydrogen_bonds_accepted": 0, "angle_from_the_leaving_atom": 175}, {"atoms": "Si2–H11", "group": "H", "length_ang": 1.474, "bond_order": 0.93, "charge": -0.14, "angle_from_the_leaving_atom": 97}, {"atoms": "Si2–H12", "group": "H", "length_ang": 1.474, "bond_order": 0.93, "charge": -0.14, "angle_from_the_leaving_atom": 97}]}, {"point": "saddle 1", "what": "Between the two ends of its descents, Si2–Cl3 breaks and H21 moves from O7 to O6.", "unstable_mode_per_cm": "538i", "that_mode_mostly_changes": ["O7–H21", "O6–H21"], "free_energy_at_25_C_kJ_per_mol": {"ωB97M-V": 66.4, "PBE0-D3(BJ)": 64.8, "r²SCAN-D4": 59.8, "LC-ωPBE-D3(BJ)": 68.7, "CCSD(T)": 77.9, "ωB97M-V in C-PCM": 80.5}, "energy_without_thermal_terms_by_ωB97M-V_kJ_per_mol": 3.7, "centre": "Si2", "centre's_charge": 0.76, "centre's_neighbours": [{"atoms": "Si2–Cl3", "group": "Cl, which leaves", "length_ang": 2.888, "bond_order": 0.19, "charge": -0.66, "hydrogen_bonds_accepted": 1}, {"atoms": "Si2–Si1", "group": "SiH₃", "length_ang": 2.342, "bond_order": 0.99, "charge": 0.38, "angle_from_the_leaving_atom": 77}, {"atoms": "Si2–O7", "group": "OH", "length_ang": 1.775, "bond_order": 0.55, "charge": -0.78, "hydrogen_bonds_accepted": 1, "angle_from_the_leaving_atom": 172}, {"atoms": "Si2–H11", "group": "H", "length_ang": 1.475, "bond_order": 0.95, "charge": -0.12, "angle_from_the_leaving_atom": 85}, {"atoms": "Si2–H12", "group": "H", "length_ang": 1.474, "bond_order": 0.93, "charge": -0.15, "angle_from_the_leaving_atom": 75}], "other_changing_bonds": [{"atoms": "O6–H21", "length_ang": 1.195, "bond_order": 0.43}, {"atoms": "O7–H21", "length_ang": 1.226, "bond_order": 0.4}]}, {"point": "the products' complex", "molecules": "Si₂H₆O + Cl⁻ + 2 H₃O⁺ + H₂O", "energy_without_thermal_terms_by_ωB97M-V_kJ_per_mol": -10.8, "centre": "Si2", "centre's_charge": 0.85, "centre's_neighbours": [{"atoms": "Si2–Cl3", "group": "Cl, which leaves", "length_ang": 3.959, "bond_order": 0, "charge": -0.7, "hydrogen_bonds_accepted": 2}, {"atoms": "Si2–Si1", "group": "SiH₃", "length_ang": 2.351, "bond_order": 0.97, "charge": 0.35}, {"atoms": "Si2–O5", "group": "OH", "length_ang": 1.687, "bond_order": 0.69, "charge": -0.85, "hydrogen_bonds_accepted": 1}, {"atoms": "Si2–H11", "group": "H", "length_ang": 1.484, "bond_order": 0.93, "charge": -0.15}, {"atoms": "Si2–H12", "group": "H", "length_ang": 1.482, "bond_order": 0.94, "charge": -0.14}]}], "barrier": {"range_over_the_methods_kJ_per_mol": 20.7, "that_range_as_percent_of_ωB97M-V's_barrier": 31, "by_ωB97M-V_it_runs": "from the separate reactants to saddle 1", "its_parts_by_ωB97M-V_kJ_per_mol": {"energy_in_a_vacuum": 101.0, "the_continuum": -97.3, "zero_point_energy": 5.6, "thermal_enthalpy": -5.5, "minus_T_times_entropy": 62.7}, "the_same_rise_by_the_structures'_B3LYP-D4_kJ_per_mol": 73.4}, "rates": [{"celsius": 25, "barrier_by_ωB97M-V_kJ_per_mol": 66.4, "log10_of_the_rate_per_second_with_1_mol_per_L_of_etchant": {"ωB97M-V": 1.2, "PBE0-D3(BJ)": 1.4, "r²SCAN-D4": 2.3, "LC-ωPBE-D3(BJ)": 0.8, "CCSD(T)": -0.9, "ωB97M-V in C-PCM": -1.3}, "log10_of_the_dilute_rate_constant_from_the_separate_reactants_by_ωB97M-V_L_per_mol_s": 1.2}, {"celsius": 80, "barrier_by_ωB97M-V_kJ_per_mol": 77.6, "log10_of_the_rate_per_second_with_1_mol_per_L_of_etchant": {"ωB97M-V": 1.4, "PBE0-D3(BJ)": 1.6, "r²SCAN-D4": 2.4, "LC-ωPBE-D3(BJ)": 1.1, "CCSD(T)": -0.3, "ωB97M-V in C-PCM": -0.7}}, {"celsius": 160, "barrier_by_ωB97M-V_kJ_per_mol": 93.7, "log10_of_the_rate_per_second_with_1_mol_per_L_of_etchant": {"ωB97M-V": 1.7, "PBE0-D3(BJ)": 1.9, "r²SCAN-D4": 2.5, "LC-ωPBE-D3(BJ)": 1.4, "CCSD(T)": 0.3, "ωB97M-V in C-PCM": 0.0}}], "net_reaction": {"about": "That bond's reaction with the neutral reagent, between separate molecules in the continuum with no explicit water, each at 1 mol/L but for water, which is pure. Against eight measured equilibria, ωB97M-V's net reactions are 28 kJ/mol (109%) too favourable for the four in which HF replaces a borate's OH, and 6 (47%) off on average for the rest.", "smiles": "O + [SiH3][SiH2]Cl >> Cl + O[SiH2][SiH3]", "free_energy_at_25_C_kJ_per_mol": {"ωB97M-V": 10.9, "PBE0-D3(BJ)": 16.6, "r²SCAN-D4": 11.0, "LC-ωPBE-D3(BJ)": 12.1, "CCSD(T)": 12.0, "ωB97M-V in C-PCM": 4.5}, "energy_without_thermal_terms_by_ωB97M-V_kJ_per_mol": 25.0}, "starts_in_the_search": 12135, "series": ["Si–Cl, with H or SiH₃ on the centre, in which what changes is the number of SiH₃ groups on the centre", "SiH₂(SiH₃)–Cl with each etchant"], "structures_ang": {"the separate cluster": ["Si -0.390 0.420 -1.075", "Si 0.310 -0.227 1.068", "Cl 1.082 -2.182 0.932", "H 0.766 0.364 -2.006", "H -1.452 -0.507 -1.543", "H -0.924 1.805 -1.026", "H 1.406 0.615 1.602", "H -0.799 -0.286 2.048"], "the reactants' complex": ["Si 1.469 -1.220 0.751", "Si 1.195 -1.587 -1.550", "Cl 1.323 -3.710 -1.728", "O -2.428 -0.866 0.007", "O 0.832 1.214 -1.563", "O -0.507 2.197 2.211", "O -1.309 1.449 -0.114", "H 2.648 -1.997 1.211", "H 1.665 0.213 1.083", "H 0.259 -1.722 1.454", "H -0.135 -1.273 -2.106", "H 2.290 -1.088 -2.408", "H -3.355 -0.808 0.291", "H -2.002 -1.451 0.654", "H 0.189 1.607 2.546", "H 1.577 1.729 -1.211", "H 0.726 1.513 -2.481", "H -1.002 1.727 0.823", "H -1.205 2.170 2.886", "H -1.746 0.525 -0.052", "H -0.482 1.379 -0.703"], "held point 1": ["Si -0.805 1.853 0.978", "Si -2.105 0.226 -0.104", "Cl -3.377 -0.582 1.380", "O 1.248 -2.104 -0.197", "O 0.442 -1.922 2.181", "O 2.072 0.151 -1.068", "O -0.108 1.074 -2.681", "H 0.023 2.618 0.014", "H 0.081 1.188 1.969", "H -1.718 2.782 1.694", "H -1.347 -0.924 -0.639", "H -3.003 0.783 -1.141", "H 0.890 -2.010 0.785", "H -0.471 -2.238 2.282", "H 1.586 -1.188 -0.531", "H 0.424 -0.998 2.482", "H 0.498 -2.364 -0.763", "H 2.320 0.765 -0.355", "H 2.877 0.045 -1.604", "H -0.184 2.031 -2.556", "H 0.656 0.814 -2.127"], "intermediate 1": ["Si 0.343 -0.383 2.007", "Si 2.038 -1.411 0.754", "Cl 3.231 -2.340 2.371", "O -1.816 -1.091 -1.193", "O -2.048 1.421 -0.821", "O 0.369 2.218 -0.931", "O 0.939 -0.537 -1.053", "H 0.333 1.080 1.741", "H -0.979 -0.936 1.610", "H 0.525 -0.597 3.466", "H 1.716 -2.649 0.021", "H 3.105 -0.565 0.190", "H 0.694 2.617 -0.106", "H -2.268 -1.434 -1.982", "H -2.122 -1.637 -0.449", "H -2.424 1.602 0.060", "H -1.082 1.791 -0.844", "H 0.558 2.863 -1.633", "H -2.006 0.396 -0.951", "H 0.017 -0.851 -1.177", "H 0.874 0.442 -1.079"], "saddle 1": ["Si -2.034 0.400 -0.318", "Si -0.702 0.333 1.607", "Cl -1.672 -2.379 1.406", "O 1.491 -0.459 -1.400", "O 0.620 -2.687 -0.389", "O 1.569 2.067 -0.334", "O 0.045 1.942 1.538", "H -1.971 1.766 -0.914", "H -1.566 -0.564 -1.342", "H -3.448 0.118 0.031", "H -1.407 0.365 2.903", "H 0.504 -0.515 1.617", "H 0.997 -0.334 -2.231", "H 2.403 -0.651 -1.683", "H -0.205 -2.566 0.231", "H 0.936 -1.787 -0.773", "H 0.351 -3.254 -1.137", "H 1.579 1.160 -0.750", "H 1.238 2.681 -1.013", "H 0.448 2.299 2.349", "H 0.825 2.066 0.601"], "the products' complex": ["Si -0.974 1.544 1.449", "Si -0.289 -0.508 2.371", "Cl 3.090 -0.059 0.357", "O -0.621 -0.020 -2.246", "O 0.556 -1.425 1.235", "O 1.525 1.308 -1.676", "O -0.431 -2.245 -0.917", "H -1.788 2.295 2.442", "H -1.800 1.301 0.236", "H 0.201 2.369 1.065", "H 0.579 -0.309 3.558", "H -1.456 -1.344 2.740", "H 0.668 0.788 -1.890", "H -1.411 0.478 -1.966", "H -0.710 -0.136 -3.208", "H 1.438 -1.044 0.950", "H -0.558 -1.404 -1.477", "H 1.267 2.185 -1.329", "H 2.066 0.817 -0.934", "H -0.044 -1.942 0.013", "H -1.308 -2.649 -0.774"]}, "run_times": ["search by a learned potential (OrbMol-v2) plus a model of solvation, 2 runs (13 to 21 atoms): 310 to 920 s each on 16 vCPUs (AMD EPYC).", "convergence of saddles, with the descents to their ends, by B3LYP-D4 in C-PCM water, in PySCF, 2 runs (21 atoms): 355 to 398 s each on 8 vCPUs (AMD EPYC).", "relaxation of the lowest candidates by B3LYP-D4 in C-PCM water, in PySCF, 3 runs (21 atoms): 238 to 262 s each on 8 vCPUs (AMD EPYC, Intel Xeon).", "vibrations by B3LYP-D4 in C-PCM water, in PySCF, 5 runs (21 atoms): 263 to 392 s each on 16 vCPUs (AMD EPYC, Intel Xeon).", "search by a learned potential (OrbMol-v2) plus a model of solvation, 4 runs (2 to 9 atoms): 9 to 26 s each on 4 vCPUs (AMD EPYC).", "relaxation of the lowest candidates by B3LYP-D4 in C-PCM water, in PySCF, 5 runs (2 to 13 atoms): 15 to 107 s each on 4 vCPUs (AMD EPYC).", "vibrations by B3LYP-D4 in C-PCM water, in PySCF, 5 runs (2 to 13 atoms): 7 to 149 s each on 4 vCPUs (AMD EPYC, Intel Xeon).", "def2-TZVPD single points in PySCF, in four functionals in SMD water, and in ωB97M-V also in C-PCM and a vacuum, 10 runs (2 to 21 atoms): 9 to 483 s each on 4 vCPUs (AMD EPYC, Intel Xeon)."]}